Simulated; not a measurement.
{"material": "In(101) on Mo-ended Mo₃Si(001) (A15 structure)", "family": "metal films on silicides and a germanide", "design": {"metal": "In(101)", "substrate": "Mo3Si(001):Mo"}, "interface": "In(101) on Mo-ended Mo₃Si(001) (A15 structure)", "metal_structure": "body-centred tetragonal", "model": "A clean film on a clean face, at 0 K. It is strained to a common cell with at least six of its atoms to a layer, and never to a smaller one or a multiple of that, even where the two lattices match, so it usually meets the face at many different sites. The work of adhesion is the work to part them, or twice the metal's surface energy if that is less. The contact angle follows from it by the Young–Dupré equation.", "method": "r²SCAN+rVV10 with PAW at 450 eV, in the DFT code. The learned potential PET-MAD searched for the face's reconstruction and the film's placing, and DFT relaxed the lowest that it found, with the ceramic's lower half held and the film's outer layers rigid. There is no dipole correction. Each material's crystal and surface energy, and an insulator's band edges, were calculated once beforehand, and aren't among this design's timed runs.", "check_against_measurements": {"summary": "No measurement of wetting was found for these crystals, so the values are unchecked. On insulating oxides and halides, the same method's changes were 0.73 J/m² off, against 0.84 for predicting none.", "properties": {}}, "warnings": ["This face's ending names its highest atoms, or an ionic crystal's highest cation, which needn't make up its whole outer plane."], "caution": "Some of these results are doubtful; see the notes after them.", "work_of_adhesion_J_per_m2": 1.03, "work_to_part_J_per_m2": 2.53, "work_to_part_before_sides_relax_J_per_m2": 2.92, "work_to_part_by_PET_MAD_J_per_m2": 2.12, "given_back_as_sides_relax_J_per_m2": {"film": 0.25, "ceramic": 0.13}, "contact_angle_degrees": 0, "metal_surface_energy_J_per_m2": 0.52, "ceramic_surface_energy_mean_of_both_faces_J_per_m2": 3.13, "first_layer_above_highest_ceramic_atom_angstrom": 1.61, "first_layer_to_nearest_ceramic_atom": {"In–Mo": {"least_angstrom": 2.77, "mean_angstrom": 2.87, "film_atoms": 12, "film_atoms_near_the_least": 12, "near_means_within_angstrom": 0.35}, "In–Si": {"least_angstrom": 2.75, "mean_angstrom": 3.52, "film_atoms": 12, "film_atoms_near_the_least": 5, "near_means_within_angstrom": 0.35}}, "in_the_top_angstrom_of_a_cell_of_the_bare_face": "1 Mo and 1 Si", "area_angstrom2": 118.8, "film_principal_strains": [0.0446, -0.0024], "angle_as_laid_between_film_shortest_in_plane_bond_and_face_shortest_repeat_degrees": 14.0, "k_mesh": [4, 2, 1], "crystals": ["Mo₃Si is indexed in Pm-3n, with a = 4.874 Å, as DFT relaxed it. It started from the Crystallography Open Database's entry 1539541, which PET-MAD relaxed first."], "structure_relaxed_by_PET_MAD": {"cell_angstrom": [[4.874, 4.874, 0.0], [-9.748, 14.622, 0.0], [0.0, 0.0, 29.255]], "elements": ["Mo", "Mo", "Mo", "Mo", "Mo", "Mo", "Mo", "Mo", "Mo", "Mo", "Si", "Si", "Si", "Si", "Si", "Mo", "Mo", "Mo", "Mo", "Mo", "Mo", "Mo", "Mo", "Mo", "Mo", "Mo", "Mo", "Mo", "Mo", "Mo", "Si", "Si", "Si", "Si", "Si", "Mo", "Mo", "Mo", "Mo", "Mo", "Mo", "Mo", "Mo", "Mo", "Mo", "Mo", "Mo", "Mo", "Mo", "Mo", "Si", "Si", "Si", "Si", "Si", "Mo", "Mo", "Mo", "Mo", "Mo", "Mo", "Mo", "Mo", "Mo", "Mo", "Mo", "Mo", "Mo", "Mo", "Mo", "Si", "Si", "Si", "Si", "Si", "Mo", "Mo", "Mo", "Mo", "Mo", "In", "In", "In", "In", "In", "In", "In", "In", "In", "In", "In", "In", "In", "In", "In", "In", "In", "In", "In", "In", "In", "In", "In", "In", "In", "In", "In", "In", "In", "In", "In", "In", "In", "In", "In", "In", "In", "In", "In", "In", "In", "In", "In", "In", "In", "In", "In", "In"], "positions_angstrom": [[-3.638, 9.747, 5.65], [-3.638, 14.621, 5.65], [-8.512, 14.621, 5.65], [1.236, 4.873, 5.65], [1.236, 9.747, 5.65], [-1.237, 9.749, 5.65], [-6.111, 9.749, 5.65], [-6.111, 14.623, 5.65], [3.637, 4.875, 5.65], [-1.237, 4.875, 5.65], [-2.438, 12.185, 5.5], [-7.312, 12.185, 5.5], [2.436, 2.437, 5.5], [2.436, 7.311, 5.5], [-2.438, 7.311, 5.5], [-4.874, 12.185, 6.526], [-4.874, 17.059, 6.526], [-0.0, 2.437, 6.526], [-0.0, 7.311, 6.526], [-0.0, 12.185, 6.526], [-2.437, 13.396, 7.917], [-7.311, 13.396, 7.917], [2.437, 3.648, 7.917], [2.437, 8.522, 7.917], [-2.437, 8.522, 7.917], [-2.438, 10.974, 7.917], [-7.312, 10.974, 7.917], [-7.312, 15.848, 7.917], [2.437, 6.1, 7.917], [-2.438, 6.1, 7.917], [-4.874, 9.748, 7.918], [-4.874, 14.622, 7.918], [4.874, 4.874, 7.918], [-0.0, 4.874, 7.918], [-0.0, 9.748, 7.918], [-4.874, 12.185, 9.074], [-4.874, 17.059, 9.074], [0.0, 2.437, 9.074], [-0.0, 7.311, 9.074], [-4.874, 7.311, 9.074], [-3.66, 9.75, 10.318], [-3.658, 14.618, 10.352], [-8.538, 14.616, 10.327], [1.22, 4.874, 10.336], [1.216, 9.75, 10.342], [-1.216, 9.75, 10.319], [-6.093, 9.744, 10.355], [-6.096, 14.615, 10.31], [3.66, 4.879, 10.346], [-1.218, 4.876, 10.343], [-2.436, 12.192, 10.366], [-7.305, 12.177, 10.363], [2.434, 2.448, 10.325], [2.438, 7.316, 10.363], [-2.436, 7.31, 10.35], [-4.874, 12.177, 11.581], [-4.873, 17.054, 11.543], [-0.001, 2.431, 11.57], [0.006, 7.316, 11.582], [-0.0, 12.187, 11.589], [-2.432, 13.413, 12.794], [-7.332, 13.421, 12.726], [2.453, 3.66, 12.726], [-2.431, 3.686, 12.755], [-2.433, 8.558, 12.69], [-2.438, 10.935, 12.721], [-2.446, 15.81, 12.788], [-7.328, 15.817, 12.648], [2.457, 6.067, 12.756], [-2.44, 6.085, 12.76], [-4.852, 9.744, 12.759], [-4.91, 14.6, 12.73], [0.001, -0.012, 12.83], [0.012, 4.875, 12.734], [-0.007, 9.754, 12.755], [-4.851, 12.168, 13.974], [-4.891, 16.973, 13.929], [0.074, 2.45, 13.96], [-0.049, 7.287, 13.977], [-4.884, 7.311, 14.01], [-2.45, 17.322, 15.484], [-0.665, 14.618, 15.507], [0.21, 9.739, 15.581], [-6.22, 24.619, 15.391], [-4.689, 21.351, 16.741], [-5.49, 18.391, 16.235], [-3.923, 14.56, 15.419], [2.418, 16.616, 15.533], [2.38, 12.847, 15.51], [-7.367, 21.964, 15.498], [-3.352, 24.071, 15.344], [-2.166, 20.502, 15.429], [-0.313, 15.327, 18.465], [0.298, 12.118, 17.768], [-8.55, 23.419, 18.365], [-5.389, 23.309, 18.631], [-4.165, 19.262, 18.737], [-3.506, 16.063, 18.261], [-2.836, 12.924, 18.361], [2.791, 14.644, 18.251], [-6.222, 26.187, 18.253], [-7.572, 20.256, 18.308], [-1.842, 21.582, 18.503], [-1.075, 18.469, 17.937], [0.467, 17.357, 21.056], [1.28, 14.108, 21.056], [-7.656, 25.48, 21.056], [-4.407, 24.668, 21.056], [-3.594, 21.419, 21.056], [-2.782, 18.169, 21.056], [-1.97, 14.92, 21.056], [-1.157, 11.67, 21.056], [-5.219, 27.917, 21.056], [-6.844, 22.231, 21.056], [-6.031, 18.982, 21.056], [-0.345, 20.606, 21.056], [-1.481, 16.631, 23.755], [-0.668, 13.382, 23.755], [0.144, 10.132, 23.755], [-6.355, 23.942, 23.755], [-5.542, 20.693, 23.755], [-4.73, 17.444, 23.755], [0.956, 19.068, 23.755], [1.769, 15.819, 23.755], [2.581, 12.569, 23.755], [-3.918, 26.379, 23.755], [-3.105, 23.13, 23.755], [-2.293, 19.88, 23.755]]}, "structure_relaxed_by_DFT": {"cell_angstrom": [[4.874, 4.874, 0.0], [-9.748, 14.622, 0.0], [0.0, 0.0, 29.255]], "elements": ["Mo", "Mo", "Mo", "Mo", "Mo", "Mo", "Mo", "Mo", "Mo", "Mo", "Si", "Si", "Si", "Si", "Si", "Mo", "Mo", "Mo", "Mo", "Mo", "Mo", "Mo", "Mo", "Mo", "Mo", "Mo", "Mo", "Mo", "Mo", "Mo", "Si", "Si", "Si", "Si", "Si", "Mo", "Mo", "Mo", "Mo", "Mo", "Mo", "Mo", "Mo", "Mo", "Mo", "Mo", "Mo", "Mo", "Mo", "Mo", "Si", "Si", "Si", "Si", "Si", "Mo", "Mo", "Mo", "Mo", "Mo", "Mo", "Mo", "Mo", "Mo", "Mo", "Mo", "Mo", "Mo", "Mo", "Mo", "Si", "Si", "Si", "Si", "Si", "Mo", "Mo", "Mo", "Mo", "Mo", "In", "In", "In", "In", "In", "In", "In", "In", "In", "In", "In", "In", "In", "In", "In", "In", "In", "In", "In", "In", "In", "In", "In", "In", "In", "In", "In", "In", "In", "In", "In", "In", "In", "In", "In", "In", "In", "In", "In", "In", "In", "In", "In", "In", "In", "In", "In", "In"], "positions_angstrom": [[-3.638, 9.747, 5.65], [-3.638, 14.621, 5.65], [-8.512, 14.621, 5.65], [1.236, 4.873, 5.65], [1.236, 9.747, 5.65], [-1.237, 9.749, 5.65], [-6.111, 9.749, 5.65], [-6.111, 14.623, 5.65], [3.637, 4.875, 5.65], [-1.237, 4.875, 5.65], [-2.438, 12.185, 5.5], [-7.312, 12.185, 5.5], [2.436, 2.437, 5.5], [2.436, 7.311, 5.5], [-2.438, 7.311, 5.5], [-4.874, 12.185, 6.526], [-4.874, 17.059, 6.526], [-0.0, 2.437, 6.526], [-0.0, 7.311, 6.526], [-0.0, 12.185, 6.526], [-2.437, 13.396, 7.917], [-7.311, 13.396, 7.917], [2.437, 3.648, 7.917], [2.437, 8.522, 7.917], [-2.437, 8.522, 7.917], [-2.438, 10.974, 7.917], [-7.312, 10.974, 7.917], [-7.312, 15.848, 7.917], [2.437, 6.1, 7.917], [-2.438, 6.1, 7.917], [-4.874, 9.748, 7.918], [-4.874, 14.622, 7.918], [4.874, 4.874, 7.918], [-0.0, 4.874, 7.918], [-0.0, 9.748, 7.918], [-4.874, 12.185, 9.074], [-4.874, 17.059, 9.074], [0.0, 2.437, 9.074], [0.0, 7.311, 9.074], [-4.874, 7.311, 9.074], [-3.657, 9.75, 10.33], [-3.656, 14.618, 10.363], [-8.539, 14.614, 10.339], [1.222, 4.872, 10.348], [1.219, 9.754, 10.354], [-1.21, 9.754, 10.333], [-6.089, 9.745, 10.364], [-6.091, 14.619, 10.327], [3.664, 4.873, 10.362], [-1.214, 4.875, 10.347], [-2.434, 12.188, 10.351], [-7.304, 12.178, 10.353], [2.432, 2.441, 10.314], [2.436, 7.311, 10.348], [-2.434, 7.312, 10.333], [-4.871, 12.18, 11.578], [-4.871, 17.062, 11.548], [-0.005, 2.423, 11.565], [0.009, 7.322, 11.576], [0.003, 12.186, 11.589], [-2.42, 13.414, 12.783], [-7.322, 13.421, 12.736], [2.438, 3.652, 12.721], [-2.418, 3.684, 12.748], [-2.429, 8.554, 12.689], [-2.428, 10.947, 12.724], [-2.439, 15.819, 12.783], [-7.321, 15.827, 12.647], [2.445, 6.074, 12.757], [-2.437, 6.094, 12.744], [-4.839, 9.746, 12.774], [-4.912, 14.598, 12.758], [-0.002, -0.008, 12.886], [0.01, 4.876, 12.744], [0.001, 9.751, 12.784], [-4.856, 12.176, 13.957], [-4.855, 16.975, 13.925], [0.038, 2.482, 13.964], [-0.018, 7.286, 13.964], [-4.864, 7.306, 13.998], [-2.431, 17.344, 15.494], [-0.678, 14.633, 15.434], [0.216, 9.727, 15.567], [-6.241, 24.614, 15.33], [-4.628, 21.381, 16.735], [-5.463, 18.497, 16.158], [-3.913, 14.569, 15.376], [2.415, 16.647, 15.521], [2.412, 12.85, 15.499], [-7.364, 21.969, 15.516], [-3.363, 24.105, 15.287], [-2.133, 20.57, 15.417], [-0.253, 15.342, 18.433], [0.259, 12.16, 17.629], [-8.516, 23.451, 18.357], [-5.364, 23.295, 18.637], [-4.214, 19.226, 18.728], [-3.462, 16.064, 18.252], [-2.823, 12.986, 18.328], [2.858, 14.652, 18.236], [-6.252, 26.15, 18.275], [-7.655, 20.323, 18.254], [-1.8, 21.552, 18.465], [-1.094, 18.468, 17.977], [0.459, 17.34, 21.05], [1.271, 14.091, 21.05], [-7.665, 25.464, 21.05], [-4.415, 24.652, 21.05], [-3.603, 21.402, 21.05], [-2.79, 18.153, 21.05], [-1.978, 14.903, 21.05], [-1.166, 11.654, 21.05], [-5.228, 27.901, 21.05], [-6.852, 22.214, 21.05], [-6.04, 18.965, 21.05], [-0.353, 20.59, 21.05], [-1.489, 16.615, 23.749], [-0.677, 13.365, 23.749], [0.136, 10.116, 23.749], [-6.363, 23.926, 23.749], [-5.551, 20.676, 23.749], [-4.739, 17.427, 23.749], [0.948, 19.052, 23.749], [1.76, 15.802, 23.749], [2.572, 12.553, 23.749], [-3.926, 26.363, 23.749], [-3.114, 23.114, 23.749], [-2.302, 19.864, 23.749]]}, "work_of_adhesion_is_capped": "The calculated work to part is larger than the metal's own work of cohesion, so the work of adhesion is the latter. The work to part is the interface's, and a margin of under about 0.1 J/m² doesn't settle which would break first.", "notes_on_the_results": {"warnings": ["The first layer's atoms have moved sideways against one another by 0.8 Å in rms, so that layer has turned or rearranged under the rest of the film, and the results are for that structure. In PET-MAD this placing takes 2.12 J/m² to part, against a median of 2.17 for all 16."]}, "run_times": ["search of a film's placings with PET-MAD (128 atoms): 229 s on 16 vCPUs (AMD EPYC).", "r²SCAN+rVV10 relaxation of a slab, 5 runs (48 to 128 atoms): 37 to 916 s each on 16 vCPUs (AMD EPYC, Intel Xeon)."]}